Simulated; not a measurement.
{"material": "amorphous In₇₈Al₁₃Mg₉ oxide", "nominal_atomic_percent": {"Al": 5.3, "In": 31.77, "Mg": 3.67, "O": 59.27}, "how_its_cells_were_made": "The learned potential PET-MAD-S 1.6 cooled 6 melts of about 100 atoms (starting temperature 3100 to 3600 K) at 68 to 210 K/ps, with its pressure corrected to DFT's, to 45% of their starting temperature, and then to 300 K in a few ps. VASP, in r²SCAN+rVV10 without spin, then relaxed each glass's atoms and volume at 0 K. Springs kept the hot anions from pairing. So fast a quench leaves more disorder than a real glass has, and the composition may really crystallise or unmix.", "cell": "Number 6 of 6. One cell's values scatter about the glass's.", "atoms_in_the_cell": {"Al": 5, "In": 31, "Mg": 4, "O": 58}, "structure": {"method": "A learned potential's quench, last relaxed in r²SCAN+rVV10 by our DFT code.", "cubic_cell_side_angstrom": 10.85, "positions_angstrom": {"Al": [[8.49, 8.24, 7.08], [1.88, 2.21, 7.04], [5.5, 1.57, 1.52], [10.38, 2.14, 8.55], [8.19, 3.09, 2.42]], "In": [[9.38, 6.07, 0.89], [0.93, 7.3, 6.44], [2.18, 9.8, 4.63], [2.44, 10.33, 7.92], [4.87, 10.22, 10.11], [6.42, 5.93, 2.19], [9.88, 9.13, 3.84], [0.58, 2.96, 2.01], [7.72, 2.83, 10.19], [5.37, 10.28, 6.35], [5.08, 2.3, 7.65], [9.27, 5.71, 4.28], [7.98, 0.09, 8.51], [6.57, 6.45, 9.66], [4.72, 9.43, 2.92], [3.7, 7.07, 10.8], [3.86, 6.33, 4.54], [2.54, 1.71, 10.29], [6.68, 5.35, 6.34], [3.49, 3.95, 2.26], [1.17, 6.98, 2.69], [9.31, 2.57, 5.5], [7.49, 0.37, 3.82], [10.74, 8.32, 9.23], [3.92, 7.48, 7.51], [9.95, 0.41, 0.76], [1.3, 4.14, 4.87], [1.8, 9.63, 0.93], [1.21, 5.07, 10.31], [9.35, 5.27, 8.26], [7.36, 9.15, 1.17]], "Mg": [[10.44, 10.71, 6.45], [6.8, 7.87, 4.64], [3.32, 4.57, 7.64], [3.79, 1.89, 4.45]], "O": [[7.11, 9.5, 7.24], [10.01, 7.09, 7.45], [2.33, 5.39, 3.35], [8.19, 4.83, 2.13], [3.1, 2.7, 8.4], [2.85, 5.78, 9.22], [7.24, 5.92, 4.39], [4.93, 7.91, 9.25], [2.33, 3.54, 0.52], [4.71, 2.41, 2.78], [3.18, 8.06, 3.68], [8.61, 4.44, 6.42], [1.81, 7.37, 0.7], [9.56, 9.54, 7.94], [4.07, 9.04, 0.92], [1.71, 8.33, 8.17], [10.17, 3.75, 3.93], [9.52, 2.29, 1.6], [0.37, 6.11, 4.87], [10.62, 3.79, 9.17], [6.93, 2.58, 1.21], [4.55, 1.32, 0.08], [0.45, 9.11, 5.52], [6.81, 1.86, 8.65], [10.65, 9.44, 0.07], [7.75, 2.41, 3.98], [1.71, 0.57, 6.25], [9.27, 1.38, 9.84], [8.8, 10.18, 2.26], [5.28, 1.44, 5.78], [2.74, 6.12, 6.41], [4.51, 0.15, 8.17], [7.76, 7.28, 0.35], [6.98, 10.11, 10.24], [3.52, 9.2, 6.36], [8.64, 8.1, 5.29], [7.54, 6.77, 7.81], [0.95, 9.23, 2.84], [2.96, 3.24, 5.95], [2.66, 10.38, 9.99], [0.27, 5.0, 1.38], [0.39, 3.1, 6.56], [5.28, 5.79, 0.38], [1.06, 1.3, 8.59], [5.31, 4.46, 7.58], [6.21, 9.74, 4.54], [10.4, 6.39, 9.93], [9.85, 7.18, 2.74], [9.39, 0.23, 4.8], [1.13, 1.0, 0.99], [9.36, 1.41, 7.27], [6.34, 7.98, 2.65], [5.34, 7.04, 5.91], [3.54, 0.08, 3.7], [6.16, 0.02, 2.08], [7.97, 4.82, 9.84], [2.04, 2.74, 3.43], [4.91, 5.12, 3.26]]}}, "density": {"method": "The volume that VASP's r²SCAN+rVV10 gave after the learned potential's quench.", "known_error": "It was 4% from the measured density (root mean square) in 45 oxide glasses and dense films.", "g_per_cm3": 6.14}, "thermal_conductivity": {"method": "Calculated by the harmonic theory of Allen and Feldman, in r²SCAN+rVV10 without spin, by our plane-wave PAW DFT code. That relaxed the cell's atoms again at its volume, to 0.003 eV/Å, and found its force constants by perturbation theory, at 500 eV and Γ. They were interpolated to 4×4×4 wavevectors, with the long-ranged forces of the Born charges. A mode's diffusivity sums its couplings to the others by the heat flux, and we gave that sum's delta function a Gaussian's standard deviation of 1.1 meV, which is four spacings of the lower half of the modes. The modes have Bose–Einstein statistics, and the structure is frozen at every temperature. Anharmonicity, the long free paths of sound waves, any electrons' heat and a film's interfaces are left out.", "known_error": "It usually reads low, and it failed its check on films. For about 55 bulk oxide glasses at room temperature, it gave a median 0.8 of the measured value, and 0.65 to 1.1 for eight in ten. About a quarter of those were measured as diffusivities, which we multiplied by our own heat capacities. For 19 oxide and nitride films the median was 0.8 too, but that range was 0.5 to 1.6, and it predicted the changes between one laboratory's films no better than assuming none. In–Zn and In–Ga–Zn oxides read 0.45 to 0.75, and no oxide of Hf or Zr could be checked. Other temperatures are nearly unchecked, and the cold values can be much lower still, as Si₃N₄'s was at 100 K.", "at_300_k_w_per_m_k": 0.746, "along_x_y_and_z_at_300_k_w_per_m_k": [0.772, 0.711, 0.756], "by_temperature_w_per_m_k": {"100 K": 0.405, "150 K": 0.539, "200 K": 0.635, "250 K": 0.701, "300 K": 0.746, "400 K": 0.801, "500 K": 0.831, "600 K": 0.848}}, "dielectric_response": {"method": "Perturbation theory in r²SCAN+rVV10 by our DFT code, on a shifted 2×2×2 mesh, with the ions' part from the harmonic modes at Γ. One soft mode can dominate that part in a cell.", "known_error": "These weren't themselves checked against measurements. In 356 oxide cells both constants were a median 2% above those of a method in VASP, whose static constant erred by about 25% against measured oxides. That one was 1.6 to 1.8 times too high for five of nine films with much La or Zr, and only 0.4 to 0.6 of the four highest measured constants, those of Nb₂O₅, SrTa₂O₆, LaLuO₃ and a bismuth borate.", "electronic_dielectric_constant": 4.11, "static_dielectric_constant": 16.1, "mean_born_charges_e": {"Al": 2.82, "In": 3.18, "Mg": 2.08, "O": -2.09}}, "notes_on_the_results": {"remarks": ["1 of the 6 melts showed Bragg peaks at first, and ended amorphous only when cooled again, faster."]}, "run_times": ["r²SCAN+rVV10 relaxation, perturbation theory with a field and Allen–Feldman sums in our DFT code (98 atoms): 628 s on 16 vCPUs (AMD EPYC)."]}